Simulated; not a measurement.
{"formula": "LiTlRhF6", "space_group": "Cmm2", "property": "electric field gradients and quadrupole couplings", "method": {"name": "r²SCAN", "program": "dft", "known_error": "In our tests on 74 crystals, 83 quadrupole couplings of various elements lay typically 10% from the measured ones, and within 25% four times in five, though small ones can be far off."}, "notes": ["The gradients are for atoms at rest. Vzz is the tensor's principal value of largest size. A coupling is the size of eQVzz/h, for the isotope's tabulated quadrupole moment Q (Stone, IAEA, INDC(NDS)-0833, 2021). A site's number counts its element's sites in the structure's order.", "Spin–orbit coupling is left out, which can move the gradients at and beside Tl. In our tests it moved some heavy elements' by next to nothing, and Bi's in Bi₂Se₃ by over half.", "We haven't compared a gradient at Tl1 and Tl2 with measurement, so the known error doesn't cover it."], "caution": "Some of these results are doubtful; see the notes after them.", "structure": {"cell": {"a": 6.817, "b": 7.734, "c": 9.706}, "sites": [["Li", "2a", 0, 0, 0], ["Li", "2b", 0, 0.5, 0.4364], ["Tl", "2a", 0, 0, 0.3345], ["Tl", "2b", 0, 0.5, 0.7812], ["Rh", "2a", 0, 0, 0.6821], ["Rh", "2b", 0, 0.5, 0.1271], ["F", "4d", 0.1864, 0, 0.8346], ["F", "4d", 0.2099, 0, 0.122], ["F", "4d", 0.248, 0, 0.568], ["F", "4e", 0, 0.2538, 0.6698], ["F", "4e", 0, 0.3305, 0.9728], ["F", "4e", 0, 0.3396, 0.2862]], "relaxed_in": "r²SCAN", "starting_structure": "a calculated one from the Alexandria database"}, "values": {"sites": {"Li1": {"Vzz_1e21_V_per_m2": -0.183, "asymmetry": 0.74, "Vzz_axis": "along a", "isotope": "7Li", "quadrupole_coupling_size_MHz": 0.177, "highest_NQR_line_MHz": 0.096}, "Li2": {"Vzz_1e21_V_per_m2": 0.088, "asymmetry": 0.66, "Vzz_axis": "along a", "isotope": "7Li", "quadrupole_coupling_size_MHz": 0.085, "highest_NQR_line_MHz": 0.046}, "Tl1": {"Vzz_1e21_V_per_m2": -10.7, "asymmetry": 0.27}, "Tl2": {"Vzz_1e21_V_per_m2": 5.62, "asymmetry": 0.51}, "Rh1": {"Vzz_1e21_V_per_m2": 4.49, "asymmetry": 0.6}, "Rh2": {"Vzz_1e21_V_per_m2": 6.14, "asymmetry": 0.93}, "F1": {"Vzz_1e21_V_per_m2": 12.4, "asymmetry": 0.95}, "F2": {"Vzz_1e21_V_per_m2": 15.0, "asymmetry": 0.22}, "F3": {"Vzz_1e21_V_per_m2": 14.7, "asymmetry": 0.58}, "F4": {"Vzz_1e21_V_per_m2": 18.8, "asymmetry": 0.31}, "F5": {"Vzz_1e21_V_per_m2": -12.9, "asymmetry": 0.78}, "F6": {"Vzz_1e21_V_per_m2": 15.1, "asymmetry": 0.19}}}, "ground_state": {"method": "r²SCAN", "program": "dft", "energy_above_hull_meV_per_atom": 81, "magnetic_order": "none"}, "notes_on_the_results": {"notes": ["Where the asymmetry is near 1, Vzz's sign and axis say little.", "The remaining notes are on the crystal's structure and ground state.", "In our tests on compounds of Rh, Ir, Pd, Pt or Au with oxygen or a halogen, so narrow a gap in r²SCAN was typically 45 to 65% narrower than HSE06's, which may itself be too wide."]}, "run_times": {"this_property": ["r²SCAN single point with electric field gradients (18 atoms, 144 k-points): 57 s on 4 vCPUs (Intel Xeon)."]}}